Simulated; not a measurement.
{"formula": "Zr5Ge3", "space_group": "P6_3/mcm", "property": "relaxed structure and ground state", "method": {"name": "PBEsol", "program": "dft", "in_general": "The crystal is relaxed with density functional theory in a plane-wave PAW code, using PBEsol, a GGA functional, with spin. DFT starts from a learned potential's guess (PET-MAD or PET-OMat) where that lies near the starting structure, and from the starting structure too where the guess goes far. A few collinear magnetic orders are tried wherever a moment survives, and the relaxation keeps the starting symmetry unless such an order lowers it. All this is at 0 K, for perfectly ordered crystals, without zero-point energy, spin–orbit coupling, a Hubbard U or long-range dispersion forces."}, "structure": {"cell": {"a": 8.013, "c": 5.553}, "sites": [["Zr", "4d", "1/3", "2/3", 0], ["Zr", "6g", 0.2531, 0, 0.25], ["Ge", "6g", 0.6114, 0, 0.25]], "relaxed_in": "PBEsol", "starting_structure": "a calculated one from the Materials Project", "before_relaxation": {"space_group": "P6_3/mcm", "cell": {"a": 8.077, "c": 5.62}, "sites": [["Zr", "4d", "1/3", "2/3", 0], ["Zr", "6g", 0.2541, 0, 0.25], ["Ge", "6g", 0.6119, 0, 0.25]]}}, "values": {"volume_Å3_per_atom": 19.3, "density_g_per_cm3": 7.25, "formation_energy_eV_per_atom": -0.88, "band_gap_eV": 0.0, "magnetic_order": "none"}, "notes_on_the_results": {"notes": ["Relaxed Zr₅Ge₃: space group P6_3/mcm, 16 atoms in the primitive cell, 19.30 Å³ per atom, 7.25 g/cm³", "Neighbours: Zr1 has 8 Zr (2 at 2.78 and 6 at 3.35 Å) and 6 Ge at 2.84 Å. Zr2 has 5 Ge (2 at 2.74, 1 at 2.87 and 2 at 2.98 Å) and 10 Zr (4 at 3.35, 4 at 3.44 and 2 at 3.51 Å). Ge has 9 Zr at 2.74 to 2.98 Å. The shortest Ge–Ge distance is 3.30 Å.", "Formation energy: −0.880 eV per atom, from hcp Zr (space group P6_3/mmc) and Ge (space group Fd-3m).", "Magnetism: no moments. No lower state came from starting with parallel spins.", "Band gap (PBEsol): none, so it is a metal. The density of states at the Fermi level, averaged over about 0.1 eV, is 0.43 per eV per atom."]}, "run_times": {"this_calculation": ["PBEsol single point, 5 runs (16 atoms): from 8 s (175 k-points, light settings) to 16 s (175 k-points, spin-polarised, light settings) on 4 vCPUs (AMD EPYC), summing to 63 s.", "PBEsol relaxation (16 atoms, 175 k-points, 5 steps): 6 s on 16 vCPUs (AMD EPYC).", "PBEsol single point with band energies (16 atoms, 175 k-points, bands at 78 k-points): 8 s on 16 vCPUs (AMD EPYC).", "Together these used 7.9 vCPU-minutes."]}}